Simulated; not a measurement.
{"material": "amorphous Sn₆₅In₂₁Zn₁₄ oxide", "family": "amorphous oxide semiconductors", "design": {"base": "Sn", "second": "Zn", "second_percent": 14, "third": "In", "third_percent": 21, "fourth": null, "fourth_percent": 0}, "nominal_atomic_percent": {"In": 7.62, "O": 63.7, "Sn": 23.59, "Zn": 5.08}, "method": "One cell of this glass, which learned potentials quenched from the melt and DFT then relaxed. One cell's values scatter about the glass's. Springs kept the hot anions from pairing. So fast a quench leaves more disorder than a real glass has, and the composition may really crystallise or unmix. VASP then calculated the cells in r²SCAN+rVV10 at one k-point, without spin. A cell counts as relaxed if no force is over 0.15 eV/Å. A learned potential proposes how the ions follow a strain or a field, and directions in which it slides are pinned. That can leave one cell's modulus a fifth too high. The moduli are Voigt's averages, an upper bound. Neighbours are counted within 1.32 times the cation's usual distance to its three nearest anions, and their means are over the cations. The mean bond length averages each kind of bond's median. The formation energy is from the elements' crystals and molecules, whose runs had their own cutoff and k-meshes, with no correction. The electrons' responses are plain r²SCAN's. The spectrum is of independent electrons on a finer mesh, with the empty bands raised by HSE06's shift. Tauc's line is fitted where α is 30,000 to 200,000 per cm, and no gap is given where it ends well below the cells' lowest transitions. The index is at 633 nm, from ε∞ in a finite field, with that spectrum's dispersion.", "check_against_measurements": {"summary": "Against measurements on dense films and bulk glasses of oxides and oxynitrides, this method's mean error, and its root-mean-square error in a change, were: density 1% low and 5% (45 cases); Young's modulus 18% low and 21% (29 cases); index 1% high and 3% (34 cases); dielectric constant κ 3% low and 37% (76 cases); Tauc gap 13% low and 23% (31 cases, and 1 with no value). Over amorphous materials of all sorts, they were 1% high and 2% for 50 bond lengths, and 1% high and 13% for 53 coordination numbers. No formation energy or thermal conductivity was compared.", "properties": {"density": {"bar": "met", "least_change_taken_as_resolved": "12%"}, "Young's modulus": {"bar": "missed, with an error in a change of 21% (23% among films), against a bar of 11% and 64% for predicting no change", "least_change_taken_as_resolved": "26%"}, "refractive index": {"bar": "missed, with an error in a change of 4.1% among films, against a bar of 3.5% and 19% for predicting no change", "least_change_taken_as_resolved": "7%"}, "dielectric constant κ": {"bar": "missed, with an error in a change of 37% (45% among films), against a bar of 15% and 90% for predicting no change", "least_change_taken_as_resolved": "57%"}, "mean bond length": {"bar": "missed, with an error in a change of 2.7% among films, against a bar of 2% and 22% for predicting no change", "least_change_taken_as_resolved": "4%"}, "mean coordination number": {"bar": "missed, with an error in a change of 13% (15% among films), against a bar of 10% and 69% for predicting no change", "least_change_taken_as_resolved": "17%"}}}, "atoms_in_the_cell": {"In": 8, "O": 63, "Sn": 23, "Zn": 5}, "density_g_per_cm3": 6.384, "youngs_modulus_gpa": 110.026, "mean_coordination": 5.583, "mean_bond_length_angstrom": 2.076, "formation_energy_ev_per_atom": -1.728, "bulk_modulus_gpa": 107.449, "shear_modulus_gpa": 41.384, "failures": [], "structure_from_the_learned_potential": {"cubic_cell_side_angstrom": 10.913, "positions_angstrom": {"In": [[3.403, 8.261, 4.648], [5.889, 4.93, 3.168], [9.746, 2.857, 0.924], [0.88, 8.26, 1.854], [0.55, 2.825, 3.836], [6.333, 6.8, 9.421], [8.136, 3.999, 9.082], [4.061, 4.33, 9.269]], "O": [[7.041, 2.773, 7.463], [1.463, 0.951, 3.605], [8.314, 4.878, 6.976], [6.813, 6.912, 7.022], [2.937, 1.028, 0.037], [2.728, 8.999, 2.793], [7.219, 0.699, 2.174], [4.189, 8.403, 7.433], [8.034, 0.328, 8.143], [1.699, 1.741, 8.499], [10.018, 4.731, 1.816], [8.25, 5.961, 9.838], [3.513, 8.729, 0.128], [9.893, 3.071, 8.285], [0.179, 1.936, 10.618], [0.284, 8.944, 3.689], [7.94, 9.303, 6.082], [7.676, 4.184, 4.39], [6.082, 0.689, 10.15], [9.634, 2.193, 2.854], [0.646, 2.571, 6.021], [0.662, 7.016, 0.198], [6.897, 0.76, 4.828], [6.039, 4.827, 8.595], [3.986, 4.269, 2.379], [1.676, 6.174, 2.584], [4.324, 2.681, 7.914], [2.214, 9.957, 8.671], [7.47, 5.927, 2.316], [4.003, 1.298, 2.351], [1.25, 10.133, 0.833], [4.901, 3.145, 0.017], [5.068, 4.687, 5.16], [10.75, 10.814, 6.657], [10.399, 8.138, 6.068], [1.412, 3.336, 1.951], [10.673, 4.652, 10.312], [3.189, 1.023, 5.86], [10.548, 10.184, 9.231], [9.505, 10.661, 4.409], [5.255, 9.219, 4.953], [9.645, 7.354, 2.49], [5.106, 9.737, 1.976], [8.959, 2.177, 5.549], [9.55, 7.995, 8.487], [2.357, 4.097, 10.607], [4.461, 6.728, 3.271], [10.613, 5.582, 7.178], [7.595, 8.862, 3.104], [2.585, 6.475, 5.368], [1.496, 7.466, 8.282], [8.568, 6.799, 4.867], [4.177, 6.424, 9.545], [2.013, 9.427, 5.893], [2.155, 4.347, 7.879], [6.76, 8.817, 8.857], [5.324, 10.77, 7.257], [10.499, 4.572, 4.572], [6.586, 3.106, 2.371], [7.997, 2.769, 10.762], [2.626, 3.479, 4.696], [6.154, 7.412, 0.516], [8.84, 8.916, 0.22]], "Sn": [[3.229, 2.805, 1.135], [0.454, 9.091, 7.618], [9.284, 8.61, 4.267], [3.183, 8.112, 9.181], [0.69, 10.548, 4.8], [8.539, 9.647, 9.331], [9.973, 3.758, 6.395], [7.867, 7.701, 1.44], [7.841, 2.198, 3.726], [6.095, 8.892, 6.874], [8.709, 0.306, 6.224], [1.219, 0.311, 10.016], [2.545, 2.635, 6.775], [6.262, 10.295, 3.465], [8.982, 6.856, 6.866], [0.772, 3.359, 9.218], [0.952, 5.174, 1.018], [3.251, 10.406, 1.402], [9.091, 5.456, 3.431], [3.027, 5.285, 3.837], [5.941, 1.366, 8.299], [6.388, 1.931, 0.754], [6.381, 4.608, 6.572]], "Zn": [[3.337, 1.632, 4.085], [1.528, 6.058, 6.896], [3.398, 10.388, 7.031], [4.569, 7.779, 1.582], [10.053, 6.67, 9.96]]}}, "structure_relaxed_by_dft": {"cubic_cell_side_angstrom": 10.903, "positions_angstrom": {"In": [[3.393, 8.255, 4.655], [5.88, 4.932, 3.153], [9.736, 2.849, 0.929], [0.88, 8.251, 1.858], [0.556, 2.826, 3.83], [6.326, 6.794, 9.412], [8.125, 4.006, 9.08], [4.058, 4.325, 9.251]], "O": [[7.028, 2.767, 7.419], [1.472, 0.947, 3.586], [8.314, 4.876, 6.982], [6.806, 6.899, 6.981], [2.938, 1.025, 0.043], [2.712, 9.016, 2.818], [7.219, 0.697, 2.173], [4.179, 8.374, 7.423], [8.023, 0.328, 8.132], [1.694, 1.728, 8.486], [10.017, 4.728, 1.818], [8.243, 5.966, 9.841], [3.503, 8.713, 0.139], [9.877, 3.059, 8.283], [0.18, 1.929, 10.611], [0.281, 8.933, 3.693], [7.933, 9.292, 6.07], [7.641, 4.192, 4.416], [6.088, 0.688, 10.134], [9.621, 2.205, 2.863], [0.643, 2.555, 6.016], [0.681, 7.011, 0.195], [6.867, 0.769, 4.83], [6.03, 4.826, 8.568], [3.982, 4.258, 2.381], [1.686, 6.158, 2.587], [4.312, 2.661, 7.914], [2.229, 9.952, 8.669], [7.464, 5.916, 2.305], [4.021, 1.295, 2.347], [1.243, 10.119, 0.835], [4.903, 3.146, 0.019], [5.037, 4.697, 5.153], [10.735, 10.809, 6.645], [10.39, 8.134, 6.07], [1.405, 3.325, 1.941], [10.661, 4.65, 10.299], [3.197, 1.017, 5.848], [10.543, 10.175, 9.218], [9.487, 10.66, 4.394], [5.244, 9.215, 4.945], [9.64, 7.353, 2.473], [5.102, 9.724, 1.966], [8.95, 2.181, 5.545], [9.528, 7.991, 8.482], [2.357, 4.094, 10.592], [4.462, 6.728, 3.279], [10.605, 5.578, 7.186], [7.584, 8.852, 3.106], [2.564, 6.474, 5.367], [1.48, 7.458, 8.291], [8.576, 6.791, 4.861], [4.167, 6.412, 9.548], [2.005, 9.421, 5.9], [2.153, 4.34, 7.869], [6.761, 8.797, 8.833], [5.323, 10.747, 7.258], [10.477, 4.563, 4.571], [6.595, 3.113, 2.368], [7.988, 2.761, 10.75], [2.628, 3.465, 4.698], [6.146, 7.409, 0.513], [8.811, 8.957, 0.238]], "Sn": [[3.229, 2.803, 1.13], [0.464, 9.091, 7.605], [9.273, 8.608, 4.267], [3.174, 8.1, 9.177], [0.692, 10.544, 4.789], [8.531, 9.641, 9.324], [9.968, 3.753, 6.396], [7.861, 7.7, 1.434], [7.83, 2.199, 3.734], [6.084, 8.872, 6.858], [8.7, 0.309, 6.217], [1.217, 0.308, 10.01], [2.542, 2.624, 6.769], [6.253, 10.289, 3.457], [8.975, 6.853, 6.863], [0.766, 3.349, 9.206], [0.956, 5.169, 1.015], [3.245, 10.391, 1.409], [9.083, 5.456, 3.423], [3.035, 5.276, 3.852], [5.938, 1.367, 8.283], [6.381, 1.925, 0.757], [6.393, 4.607, 6.536]], "Zn": [[3.349, 1.629, 4.076], [1.531, 6.055, 6.901], [3.405, 10.377, 7.024], [4.565, 7.763, 1.583], [10.072, 6.652, 9.924]]}}, "run_times": ["melt and quench on the learned potential PET-MAD-S 1.6 (with VASP's single points, to correct its pressure), 6 runs (99 to 102 atoms): 2,282 to 5,167 s each on 16 vCPUs (AMD EPYC, Intel Xeon).", "r²SCAN+rVV10 relaxation in VASP, 6 runs (99 to 102 atoms): 612 to 1,366 s each on 16 vCPUs (AMD EPYC, Intel Xeon).", "r²SCAN response to a field in VASP, 4 runs (102 atoms): 1,748 to 3,409 s each on 16 vCPUs (AMD EPYC, Intel Xeon).", "r²SCAN+rVV10 force constants in VASP, 4 runs (102 atoms): 1,493 to 2,052 s each on 16 vCPUs (AMD EPYC, Intel Xeon).", "r²SCAN+rVV10 elastic constants in VASP, 6 runs (99 to 102 atoms): 2,140 to 3,877 s each on 16 vCPUs (AMD EPYC, Intel Xeon).", "HSE06 levels in VASP, 4 runs (102 atoms): 242 to 440 s each on 16 vCPUs (AMD EPYC, Intel Xeon).", "r²SCAN optical spectrum in VASP, 4 runs (102 atoms): 1,331 to 2,357 s each on 16 vCPUs (AMD EPYC, Intel Xeon)."]}